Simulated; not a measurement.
{"formula": "MoCo2Ru", "space_group": "Pmm2", "property": "electric field gradients and quadrupole couplings", "method": {"name": "r²SCAN", "program": "dft", "known_error": "In our tests on 74 crystals, none a known magnet or with a U, 83 quadrupole couplings lay typically 10% from the measured ones, but small ones can be far off, and in four salts with nearly degenerate d orbitals Fe's Mössbauer splittings were mostly 1.6 to 3 times too large."}, "notes": ["The gradients are for atoms at rest. Vzz is the tensor's principal value of largest size. A coupling is the size of eQVzz/h, for the isotope's tabulated quadrupole moment Q (Stone, IAEA, INDC(NDS)-0833, 2021). A site's number counts its element's sites in the structure's order.", "The gradients are those of the magnetic state, whose order, uneven filling of the orbitals or slight distortion can give a site a gradient or an asymmetry that the structure's symmetry forbids. Where it makes a site's atoms differ, the largest is given. An NQR line leaves out the hyperfine field of that order, which would split it.", "The remaining notes are on the crystal's structure and ground state.", "r²SCAN puts the magnetic metals Cr, Fe and Co too low in energy beside many of their compounds, so one that has been made can seem unstable, most of all where that element is among its competing phases.", "r²SCAN can give a metal moments that are too large, or that the real one lacks, and can choose the wrong order."], "caution": "Some of these results are doubtful; see the notes after them.", "structure": {"cell": {"a": 2.678, "b": 4.192, "c": 4.465}, "sites": [["Mo", "1a", 0, 0, 0], ["Co", "1c", 0.5, 0, 0.4989], ["Co", "1d", 0.5, 0.5, 0.1673], ["Ru", "1b", 0, 0.5, 0.6463]], "relaxed_in": "r²SCAN", "starting_structure": "a calculated one from the Alexandria database"}, "values": {"sites": {"Mo": {"Vzz_1e21_V_per_m2": 2.24, "asymmetry": 0.9, "isotope": "95Mo", "quadrupole_coupling_size_MHz": 1.19, "highest_NQR_line_MHz": 0.32}, "Co1": {"Vzz_1e21_V_per_m2": 1.94, "asymmetry": 0.18, "Vzz_axis": "along a (towards a neighbouring Co)", "isotope": "59Co", "quadrupole_coupling_size_MHz": 19.7, "highest_NQR_line_MHz": 4.2}, "Co2": {"Vzz_1e21_V_per_m2": -3.36, "asymmetry": 0.98, "isotope": "59Co", "quadrupole_coupling_size_MHz": 34.1, "highest_NQR_line_MHz": 6.55}, "Ru": {"Vzz_1e21_V_per_m2": 0.94, "asymmetry": 0.99, "isotope": "101Ru", "quadrupole_coupling_size_MHz": 10.5, "highest_NQR_line_MHz": 2.78}}}, "ground_state": {"method": "r²SCAN", "program": "dft", "energy_above_hull_meV_per_atom": 138, "magnetic_order": "antiferromagnetic"}, "notes_on_the_results": {"notes": ["By Löwdin's projections, Co1's d orbitals hold 7.71 electrons, and dxy + dx²−y² − (dxz + dyz)/2 − dz² is +0.03, with z along the axis of Vzz; Co2's d orbitals hold 7.73 electrons, and dxy + dx²−y² − (dxz + dyz)/2 − dz² is −0.09, with z along the axis of Vzz. These counts move charge from anions to cations, so they compare only between sites with like neighbours, and to about 0.03 electron. A positive imbalance makes Vzz more positive, but uneven p orbitals, which aren't counted, often outweigh it.", "At Mo and Ru, a coarser mesh of k-points may change the gradient by up to a quarter, or by 0.04 × 10²¹ V/m² where it is small.", "Where the asymmetry is near 1, Vzz's sign and axis say little."]}, "run_times": {"this_property": ["r²SCAN single point with electric field gradients, 2 runs (8 atoms, spin-polarised): 85 s (1,820 k-points) and 2.0 min (3,744 k-points) on 16 vCPUs (Intel Xeon).", "r²SCAN single point (8 atoms, 864 k-points, spin-polarised): 40 s on 16 vCPUs (Intel Xeon).", "Together these used 65 vCPU-minutes."]}}